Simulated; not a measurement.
{"what": "The passage of one Sr atom through monolayer 1H-MoS₂ with two neighbouring S vacancies in the upper face.", "series": ["Metals through monolayer 1H-MoS₂ with two neighbouring S vacancies in the upper face (the metal changes)", "Sr through openings in monolayer 1H-MoS₂ (the opening changes)"], "method": "Plane-wave PAW DFT in our DFT code, with a smooth cutoff about 450 eV, Gaussian smearing of 0.01 eV, a dipole correction and a search for lower electronic states at each minimum and top. Structures, and every value that names no other method, are from r²SCAN+rVV10 on Γ alone, at its own lattice constant. The values of HSE06+rVV10, rev-vdW-DF2, RPBE are single points at those structures, and not their own minima or saddles. HSE06's rVV10 has our DFT code's own fitted damping. RPBE has no dispersion. Each value under energies includes the change that r²SCAN+rVV10 gave on a Γ-centred 3×3 k-mesh. The periodic cell is neutral, with one guest, and the sheet free-standing, with no substrate, metal film or field. Energies are static, with no zero-point or thermal terms, and with collinear spin and no spin–orbit coupling.", "search": "The learned potential PET-MAD-S 1.6 proposed the structures: it dropped the atom on up to ten spots of each face (or of one, where they're alike) and put it at 16 random places in the sheet, all within 2.3 Å of the defect's middle, and relaxed 14 ways through, of which 3 had their minima relaxed in DFT. The minima and tops given here were then relaxed in r²SCAN+rVV10, with every atom free and the cell fixed, the tops by a climbing elastic band. The atom was also dropped into the widest channel in r²SCAN+rVV10 itself. The path is the lowest over all those hops, which may be joined through copies by symmetry. Hops that looked far lower than the highest weren't climbed. No path was tried on which the atom stays behind in place of one of the sheet's, so a lower route may exist.", "lab_check": "The barriers are unchecked, as we found no measured one for a metal's passage through a known opening. Against related measurements, mostly on supported sheets or bulk crystals, r²SCAN+rVV10 missed two of our marks. Taking a top under the free atom's energy plus 0.3 eV as passable, it gave 4 of 5 reported outcomes (3 of them inferred with DFT's help), but not the only one that was blocked, Au at bilayer silica. For K on graphene it gave a binding 46% (0.46 eV) stronger, and a height just over 7% lower, than those on graphite, against marks of 25% and 7%. It met our marks on 6 bond lengths in graphene's holes (1.2% off on average; 4 are EXAFS fits of N-doped carbon powders) and on adatoms' sites and magnetism (5 of 6 right, but not Co's site).", "known_errors": "The search can miss a lower path or minimum. A second one, with other random starts and twice the effort, moved 5 of 58 random cases' barriers by over 0.1 eV: one down by 0.4 eV (53%), and four up by 8 to 14%. Another learned potential led DFT to a barrier over 0.1 eV lower in 2 of 27 (by 4 to 5%), and to such a deeper minimum in 1 of 28 (by 7% of its binding). Cells about twice as large moved 10 barriers by 0.05 eV on average (1.5% of their mean, but 45% of the smallest), and their binding energies by up to 7%, though the cases that depend most on the k-mesh weren't among them. In 4 cases VASP, on the same structures, differed by up to 0.02 eV in the barrier (at most 8%) and up to 0.13 eV in the binding energy (29% of that one).", "definitions": "A minimum counts if the guest has pulled none of the sheet's atoms from its place and lies within 3.1 Å of the defect's axis, or else only where no other was found. A landing is the lowest such one that an atom dropped from that side relaxed into, which can lie within the sheet, or at which the proposed paths stopped at over 2.1 Å from the middle on that side, if the way from there has the same top. A barrier is the path's top over that landing, so it leaves out the energy to get away again afterwards. The binding energy is the free atom's and the empty sheet's, less that of the deepest minimum that counts, which needn't lie on the path. A height is over the sheet's middle plane, as that lies about the atom. The solid metal is fcc Sr.", "empty_sheet": {"cell": "Mo27S52", "unstrained_lattice_constant_A": 3.172, "faces_are_alike": false, "widest_straight_channel_radius_to_the_nuclei_A": 1.65, "cell_moment_muB": {"r²SCAN+rVV10": 0.0, "HSE06+rVV10": 0.0, "rev-vdW-DF2": 0.0, "RPBE": 0.0}, "highest_filled_and_lowest_empty_level_from_the_upper_vacuum_eV": {"r²SCAN+rVV10": [-6.02, -4.98], "HSE06+rVV10": [-6.29, -4.82]}, "about": "This is the lowest form that was found from starts near the plain cut. One whose atoms have hopped to other sites could be lower.", "largest_move_as_the_opening_relaxed_A": 0.29}, "free_atom_moment_muB": {"r²SCAN+rVV10": 0.0, "HSE06+rVV10": 0.0, "rev-vdW-DF2": 0.0, "RPBE": 0.0}, "energies": {"barrier_from_above_eV": {"r²SCAN+rVV10": 7.95, "HSE06+rVV10": 7.68, "rev-vdW-DF2": 7.84, "RPBE": 8.1}, "barrier_from_below_eV": {"r²SCAN+rVV10": 7.06, "HSE06+rVV10": 6.82, "rev-vdW-DF2": 6.97, "RPBE": 7.21}, "binding_energy_eV": {"r²SCAN+rVV10": 4.39, "HSE06+rVV10": 4.38, "rev-vdW-DF2": 3.81, "RPBE": 3.24}, "top_over_the_free_atom_eV": {"r²SCAN+rVV10": 3.56, "HSE06+rVV10": 3.3, "rev-vdW-DF2": 4.03, "RPBE": 4.86}, "deepest_minimum_over_the_solid_metal_eV": {"r²SCAN+rVV10": -2.41}, "top_over_the_solid_metal_eV": {"r²SCAN+rVV10": 5.54}, "deepest_minimum_over_an_adatom_on_the_perfect_sheet_eV": {"r²SCAN+rVV10": -2.63, "HSE06+rVV10": -2.8, "rev-vdW-DF2": -2.51, "RPBE": -2.54}, "top_over_an_adatom_on_the_perfect_sheet_eV": {"r²SCAN+rVV10": 5.32, "HSE06+rVV10": 4.88, "rev-vdW-DF2": 5.33, "RPBE": 5.56}}, "agreement": {"barrier_from_above": "The 4 functionals span 0.42 eV (5% of r²SCAN+rVV10's value), and agree on the sign.", "binding_energy": "The 4 functionals span 1.15 eV (26% of r²SCAN+rVV10's value), and agree on the sign.", "top_over_the_free_atom": "The 4 functionals span 1.56 eV (44% of r²SCAN+rVV10's value), and agree on the sign."}, "rates": {"about": "log₁₀ of the passages a second of an atom at the upper landing, by Arrhenius's law with an assumed, and not calculated, attempt frequency of 10¹³ per second. It leaves out getting away on the far side, and the atom's leaving by easier ways.", "at_100_C": {"r²SCAN+rVV10": -94.4, "HSE06+rVV10": -90.7, "rev-vdW-DF2": -92.9, "RPBE": -96.4, "spread_in_decades": 5.7}, "at_400_C": {"r²SCAN+rVV10": -46.5, "HSE06+rVV10": -44.5, "rev-vdW-DF2": -45.7, "RPBE": -47.6, "spread_in_decades": 3.1}}, "landing_from_above": {"height_A": 2.77, "nearest_neighbours_A": {"S": [3.06, 3.09, 3.15], "Mo": [3.28, 3.3, 3.43]}, "guest_hirshfeld_moment_muB": 0.01, "guest_bader_charge_e": 1.52, "largest_move_of_a_sheet_atom_A": 0.14, "cell_moment_muB": {"r²SCAN+rVV10": 0.0, "HSE06+rVV10": 0.0, "rev-vdW-DF2": 0.0, "RPBE": 0.0}, "highest_filled_and_lowest_empty_level_from_the_upper_vacuum_eV": {"r²SCAN+rVV10": [-4.62, -4.09], "HSE06+rVV10": [-4.96, -3.92]}}, "landing_from_below": {"height_A": -3.47, "nearest_neighbours_A": {"S": [2.72, 2.72, 2.74]}, "guest_hirshfeld_moment_muB": 0.0, "guest_bader_charge_e": 1.56, "largest_move_of_a_sheet_atom_A": 0.18, "cell_moment_muB": {"r²SCAN+rVV10": 0.0, "HSE06+rVV10": 0.0, "rev-vdW-DF2": 0.0, "RPBE": 0.0}, "highest_filled_and_lowest_empty_level_from_the_upper_vacuum_eV": {"r²SCAN+rVV10": [-5.37, -4.79], "HSE06+rVV10": [-5.8, -4.63]}}, "top_of_the_path": {"height_A": -0.44, "nearest_neighbours_A": {"S": [2.65, 2.65, 2.68, 2.81], "Mo": [2.78, 2.82, 3.05, 3.06, 3.61]}, "guest_hirshfeld_moment_muB": 0.0, "guest_bader_charge_e": 1.24, "sheet_bonds_opened": ["Mo–S from 2.35 to 5.17 Å", "Mo–S from 2.37 to 4.08 Å"], "sheet_bonds_made": ["Mo–S from 3.99 to 2.69 Å"], "largest_move_of_a_sheet_atom_A": 2.03, "cell_moment_muB": {"r²SCAN+rVV10": 0.0, "HSE06+rVV10": 0.0, "rev-vdW-DF2": 2.0, "RPBE": 2.0}, "highest_filled_and_lowest_empty_level_from_the_upper_vacuum_eV": {"r²SCAN+rVV10": [-5.63, -5.1], "HSE06+rVV10": [-5.94, -4.99]}, "energy_of_bending_the_sheet_alone_eV": 7.13}, "path": {"about": "From above to below, in r²SCAN+rVV10, without the finer mesh. Energies count from the landing from above, and the images' include the smearing's entropy.", "steps": [{"minimum_eV": 0.0, "height_A": 2.77, "nearest_neighbours_A": {"S": [3.06, 3.09, 3.15], "Mo": [3.28, 3.3, 3.43]}}, {"hop": "climbed", "top_eV": 7.91, "images_height_A": [2.77, 2.7, 1.27, -0.44, -1.85, -3.42, -3.58, -3.58, -3.47], "images_eV": [0.0, 3.96, 6.46, 7.91, 6.74, 2.66, 1.1, 0.98, 0.9], "images_cell_moment_muB": [0.0, 2.0, 2.0, 0.0, 0.0, 0.0, 0.0, 0.0, 0.0]}, {"minimum_eV": 0.9, "height_A": -3.47, "nearest_neighbours_A": {"S": [2.72, 2.72, 2.74]}}], "crosses_this_far_from_the_axis_A": 1.1, "higher_paths_tops_eV": [7.93, 8.66]}, "structures": {"about": "Cartesian positions in Å, from r²SCAN+rVV10, of the guest and of 24 of the sheet's atoms about its way.", "cell": [[14.276, 8.242, 0.0], [-14.276, 8.242, 0.0], [0.0, 0.0, 17.0]], "empty": ["Mo 2.29 -0.49 -0.14", "S 3.82 -1.36 1.50", "S 3.97 -1.36 -1.61", "S -3.85 1.38 1.53", "S -3.96 1.39 -1.58", "Mo -0.72 -0.41 -0.17", "S 0.77 -1.40 -1.71", "Mo -2.32 2.27 -0.09", "S -0.82 1.36 -1.71", "S -2.33 4.05 1.52", "S -2.41 4.12 -1.60", "Mo 0.72 2.22 -0.14", "S 2.13 1.23 1.49", "S 2.38 1.37 -1.64", "Mo -0.80 5.00 -0.04", "S 0.73 3.99 1.50", "S 0.81 4.11 -1.61", "Mo -2.32 -3.16 -0.01", "S -0.73 -4.03 1.53", "S -0.78 -4.13 -1.58", "Mo 0.80 -3.15 -0.09", "Mo -3.89 -0.43 -0.01", "S -2.17 -1.25 1.49", "S -2.34 -1.35 -1.62"], "landing_from_above": ["Sr -0.74 1.52 2.58", "Mo 2.31 -0.45 -0.17", "S 3.82 -1.35 1.49", "S 3.98 -1.37 -1.61", "S -3.84 1.36 1.52", "S -4.02 1.36 -1.62", "Mo -0.78 -0.44 -0.24", "S 0.79 -1.37 -1.74", "Mo -2.38 2.24 -0.18", "S -0.80 1.37 -1.77", "S -2.33 4.00 1.49", "S -2.40 4.16 -1.63", "Mo 0.81 2.19 -0.23", "S 2.15 1.24 1.52", "S 2.46 1.36 -1.68", "Mo -0.80 5.01 -0.05", "S 0.74 3.95 1.46", "S 0.81 4.15 -1.63", "Mo -2.33 -3.15 0.00", "S -0.73 -4.01 1.54", "S -0.78 -4.12 -1.57", "Mo 0.78 -3.12 -0.09", "Mo -3.91 -0.45 -0.02", "S -2.17 -1.23 1.52", "S -2.39 -1.38 -1.66"], "landing_from_below": ["Sr 0.80 0.46 -3.61", "Mo 2.32 -0.38 -0.23", "S 3.79 -1.32 1.44", "S 4.00 -1.39 -1.64", "S -3.87 1.37 1.55", "S -4.01 1.38 -1.58", "Mo -0.77 -0.44 -0.16", "S 0.77 -1.46 -1.68", "Mo -2.39 2.26 -0.10", "S -0.88 1.39 -1.68", "S -2.34 4.03 1.52", "S -2.42 4.14 -1.59", "Mo 0.83 2.20 -0.23", "S 2.21 1.27 1.47", "S 2.52 1.45 -1.72", "Mo -0.80 5.00 -0.04", "S 0.75 3.95 1.44", "S 0.80 4.16 -1.64", "Mo -2.33 -3.17 -0.01", "S -0.75 -4.04 1.55", "S -0.81 -4.17 -1.58", "Mo 0.76 -3.20 -0.10", "Mo -3.91 -0.43 -0.01", "S -2.19 -1.26 1.51", "S -2.37 -1.37 -1.62"], "top_of_the_path": ["Sr -1.11 0.15 -0.50", "Mo 2.41 -0.48 -0.02", "S 3.87 -1.40 1.60", "S 3.99 -1.40 -1.55", "S -3.66 1.45 1.25", "S -4.00 1.35 -1.75", "Mo 0.20 -1.64 1.16", "S 0.77 -1.55 -1.26", "Mo -2.39 2.67 -0.51", "S -0.79 2.14 -2.22", "S -2.32 4.14 1.34", "S -2.49 4.54 -1.82", "Mo 0.73 2.59 -0.38", "S 2.02 1.39 1.40", "S 2.37 1.37 -1.66", "Mo -0.80 5.19 -0.17", "S 0.68 4.14 1.40", "S 0.90 4.44 -1.76", "Mo -2.41 -3.29 0.02", "S -0.77 -4.11 1.63", "S -0.88 -4.25 -1.59", "Mo 0.88 -3.57 -0.11", "Mo -4.06 -0.54 -0.10", "S -2.29 -1.40 1.52", "S -2.67 -1.65 -1.74"]}, "run_times": ["relaxation with r²SCAN+rVV10 in our DFT code (3 atoms): 6 s on 8 vCPUs (AMD EPYC).", "starting structures, relaxed by the learned potential PET-MAD-S 1.6 (79 atoms): 52 s on 4 vCPUs (AMD EPYC).", "r²SCAN+rVV10 relaxations in our DFT code, with searches for lower electronic states, 27 runs (79 to 80 atoms): 93 to 792 s each on 16 vCPUs (AMD EPYC, Intel Xeon).", "a search for resting places and paths, by the learned potential PET-MAD-S 1.6 (80 atoms): 1,618 s on 8 vCPUs (Intel Xeon).", "r²SCAN+rVV10 climbing elastic band in our DFT code, with a search for lower electronic states at its top, 3 runs (80 atoms): 2,756 to 5,716 s each on 16 vCPUs (AMD EPYC, Intel Xeon).", "single points in our DFT code, with searches for lower electronic states, by r²SCAN+rVV10, rev-vdW-DF2, RPBE, 5 runs (1 to 80 atoms): 79 to 935 s each on 16 vCPUs (AMD EPYC, Intel Xeon).", "HSE06+rVV10 single point in our DFT code, started from r²SCAN+rVV10's, with searches for lower electronic states, 3 runs (80 atoms): 57 to 72 s each on one H100.", "single points in our DFT code, with searches for lower electronic states, by r²SCAN+rVV10 (79 atoms): 435 s on 16 vCPUs (AMD EPYC).", "HSE06+rVV10 single point in our DFT code, started from r²SCAN+rVV10's, with searches for lower electronic states, 2 runs (1 to 79 atoms): 13 to 31 s each on one H200.", "r²SCAN+rVV10 relaxation of the solid metal in our DFT code (1 atoms): 110 s on 8 vCPUs (AMD EPYC)."]}